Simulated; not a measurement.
{"material": "amorphous Al₂SiO₅", "defect": "Cr in place of Si", "method": "These results are calculated by density functional theory, in the hybrid HSE06 unless a key names another functional. The film is modelled by 6 periodic cells, with no surface, which were chosen from 8 for a low energy, a wide gap and few dangling bonds. First the learned potential PET-MAD-S 1.6 quenched them from the melt at about 70 K/ps, with springs to keep hot anions from pairing. r²SCAN then aged each by keeping whichever of over 100 local disturbances lowered it, and r²SCAN+rVV10 relaxed it to zero stress. Plain r²SCAN then relaxed its atoms once more. Each site is a random Si atom of a cell. The film only relaxes about the defect, and isn't melted or annealed with it, so an impurity that was there during growth may be bonded otherwise. Our plane-wave PAW DFT code relaxed each charge at fixed volume and spin, first in r²SCAN (500 eV) from distorted starts and from the neighbouring charges' structures, and then in HSE06 (450 eV) from the best of those, at the k-point (¼, ¼, ¼), with Γ too for the band edges. Spin–orbit coupling and zero-point motion are left out. Charged cells have Kumagai and Oba's correction, and vertical levels that of Gake et al., both in our own code, with the film's dielectric constants from perturbation theory in r²SCAN, at Γ in one to three of its cells.", "known_error": "In our tests, mostly on vacancies, H and main-group guests in oxides and nitrides, a site's thermodynamic level in HSE06 moved by 0.05 eV in VASP at the same structures (root mean square), by 0.2 in a cell four times as large, and by 0.2 with 60% more starts, which moved a mean of six sites by 0.1. Most hardly moved, and a few by 1 eV or more. Those starts moved HSE06's vertical levels by 0.4 eV, and formation energies in both HSE06 and r²SCAN by 0.2, apart from two sites in Si₃N₄. Where we compared them, HSE06's gaps of such cells lay from about 1.5 eV under measured ones (SiO₂ and AlN) to about 1 over (Nb₂O₅), so whether a level near an edge is in a real film's gap isn't settled.", "check_against_measurements": "In HSE06, eleven vertical levels in amorphous oxides were 0.9 eV from measured absorption, photoemission and detrapping energies (root mean square), which misses our bar of 0.6, though an absorption also has the attraction that these leave out. The error in a change was 1.2 eV, against 2.1 for predicting none. HSE06's thermodynamic levels in two silicate glasses failed against redox potentials in melts: under 80% of pairs were in order, and changes were worse than predicting none. A melt compensates each charge and these cells don't, and the errors follow the defect's charge, by about 1 eV for each unit.", "warnings": ["Some of these results are doubtful; see the notes after them."], "definitions": "A level is the Fermi level at which two relaxed charges are equal in energy, whatever barrier lies between them. A vertical level keeps the atoms of its first charge, and has no attraction between electron and hole. Each method's edges are its own highest filled and lowest empty levels of the same cell with nothing added. They can be tail states, and they and the film's own traps can lie on the miscoordinated atoms that a fast quench leaves. U is the level at which a charge gains an electron less that at which it loses one. It is given only at sites where every carrier is on or beside the defect, and the spin on the Cr changes in both steps with no bond between anions made or broken, so its mean needn't be the difference of the mean levels. A carrier counts as spread if under about half of it lies in a sphere of 15 atoms' volume. So small a cell can't hold a shallow, hydrogen-like state. A state with no unpaired electron is spin-restricted. Each method has its own state of each charge, which is the lowest that it found, except that one with a spread carrier has to be 0.7 eV lower to count, and one with a carrier trapped elsewhere 0.5 eV. Charges that weren't tried can be lower, as the film itself can trap further carriers. A bond is any contact within 0.45 Å of the covalent radii's sum that no third atom bridges at over 80°. Formation energies have the Fermi level at the method's own valence edge, and exchange atoms with bcc Cr and Si. They leave out what the glass itself gained, where undoing the defect shows a gain. If the Cr held all the change, its formal valence would be the charge plus 4. An atom's spin or share is that in its Voronoi cell.", "charges_tried": ["+2", "+1", "0", "−1", "−2"], "site": "5 of 6", "place_angstrom": [1.29, 10.52, 1.91], "bonds_of_the_Si_that_was_there_in_r2scan": "O at 1.67, O at 1.72, O at 1.73, O at 1.74, O at 1.83 Å", "the_host_cells_atoms_by_number_of_bonds_in_r2scan": {"Al": {"4": 16, "5": 10, "6": 2}, "O": {"2": 27, "3": 42, "4": 1}, "Si": {"4": 12, "5": 2}}, "structure_before_relaxing_made_from_the_r2scan_host": {"lattice_angstrom": [[11.009, -0.311, -0.228], [-0.307, 11.011, 0.206], [-0.23, 0.211, 10.823]], "positions_angstrom": {"Al1": [6.0, 6.7, 10.81], "Al2": [8.06, 6.81, 1.91], "Al3": [0.37, 4.8, 1.29], "Al4": [4.64, 6.06, 7.25], "Al5": [0.9, 2.07, 6.9], "Al6": [4.63, 9.27, 8.98], "Al7": [7.12, 8.75, 8.77], "Al8": [1.11, 8.43, 4.56], "Al9": [6.62, 0.71, 7.56], "Al10": [6.3, 3.85, 6.67], "Al11": [0.59, 6.85, 8.9], "Al12": [0.05, 7.91, 0.75], "Al13": [3.4, 9.08, 6.55], "Al14": [-0.31, 6.62, 5.74], "Al15": [2.68, 6.53, 0.57], "Al16": [4.84, 7.39, 2.57], "Al17": [1.22, 1.0, 9.64], "Al18": [4.71, 1.25, 10.15], "Al19": [0.21, 3.63, 4.38], "Al20": [6.1, 2.86, 4.04], "Al21": [9.0, 5.83, 9.9], "Al22": [4.12, 9.52, 1.2], "Al23": [1.09, 2.27, 1.63], "Al24": [0.47, 10.27, 6.88], "Al25": [3.29, 3.5, 5.77], "Al26": [4.14, 1.19, 2.29], "Al27": [9.71, 8.65, 3.17], "Al28": [2.98, 5.96, 4.7], "O29": [5.08, 4.39, 8.02], "O30": [6.64, 10.28, 4.28], "O31": [3.37, 5.22, 1.55], "O32": [9.57, 10.31, 3.63], "O33": [1.33, 3.64, 0.29], "O34": [3.64, 7.84, 1.3], "O35": [0.73, 3.86, 2.71], "O36": [11.27, 4.82, 8.83], "O37": [3.42, 10.2, 7.92], "O38": [9.53, 7.81, 12.54], "O39": [-0.74, 7.38, 10.05], "O40": [7.59, 7.9, 7.38], "O41": [7.44, 3.87, 5.0], "O42": [5.1, 1.23, 8.37], "O43": [0.92, 9.38, 3.14], "O44": [0.21, 7.14, 7.27], "O45": [4.15, 7.03, 4.07], "O46": [3.03, 1.08, 9.53], "O47": [4.92, 1.11, 3.83], "O48": [6.05, 10.01, 8.21], "O49": [10.23, 1.93, 3.92], "O50": [1.41, 6.71, 4.77], "O51": [5.23, 3.67, 2.74], "O52": [3.39, 5.31, 6.29], "O53": [10.36, 1.86, 0.96], "O54": [8.44, 0.55, 7.99], "O55": [6.32, 5.76, 6.58], "O56": [4.77, 2.99, 10.34], "O57": [8.71, 6.09, 5.76], "O58": [4.83, 5.66, 10.19], "O59": [2.82, 4.45, 9.2], "O60": [7.4, 10.8, 1.78], "O61": [1.57, 0.4, 7.8], "O62": [1.4, 3.33, 5.67], "O63": [1.69, 9.21, 6.05], "O64": [8.33, 5.56, 3.1], "O65": [8.27, 5.51, 8.35], "O66": [9.5, 4.51, 11.1], "O67": [4.2, 7.79, 7.51], "O68": [3.07, 4.32, 4.02], "O69": [7.25, 2.01, 3.01], "O70": [2.05, 7.24, 9.79], "O71": [1.07, 2.61, 8.75], "O72": [1.05, 0.82, 2.86], "O73": [1.0, 6.44, 1.28], "O74": [7.39, 2.65, 7.45], "O75": [6.27, 0.85, 5.9], "O76": [1.58, 0.84, 0.61], "O77": [9.24, 2.78, 9.27], "O78": [4.27, 9.83, 5.28], "O79": [5.08, 3.29, 5.51], "O80": [5.79, 8.08, 9.75], "O81": [0.28, 11.6, 5.72], "O82": [7.87, 8.38, 2.93], "O83": [10.21, 4.68, 4.69], "O84": [-0.73, 11.54, 9.81], "O85": [3.08, 2.0, 6.83], "O86": [10.14, 2.19, 6.81], "O87": [8.45, 9.37, 9.63], "O88": [7.81, 2.2, 0.4], "O89": [6.2, 6.7, 1.74], "O90": [7.98, 6.28, 0.12], "O91": [10.38, 7.8, 4.56], "O92": [9.98, 9.68, 7.44], "O93": [5.42, 9.14, 2.36], "O94": [0.95, 9.41, 0.73], "O95": [3.01, 2.53, 2.1], "O96": [3.02, 10.62, 2.09], "O97": [5.51, 1.0, 1.14], "O98": [4.38, 10.29, 10.47], "Si99": [3.69, 4.0, 2.53], "Si100": [7.77, 6.37, 7.09], "Si101": [7.14, 1.33, 1.6], "Si102": [8.93, 2.17, 7.82], "Si103": [6.91, 9.68, 2.84], "Si104": [8.55, 4.94, 4.53], "Si105": [4.4, 4.27, 9.52], "Si106": [9.3, 10.37, 8.72], "Si107": [3.41, 0.83, 7.93], "Si108": [1.3, 4.02, 9.49], "Si109": [9.34, 2.64, 0.05], "Si110": [5.34, 10.96, 4.97], "Si111": [10.85, 0.48, 3.82], "Cr112": [1.29, 10.52, 1.91]}}, "gap_in_hse06_ev": 5.68, "gap_in_r2scan_ev": 4.56, "levels": [{"charges": "+2/+1", "above_valence_edge_in_hse06_ev": -0.29, "below_conduction_edge_in_hse06_ev": 5.97, "above_valence_edge_in_r2scan_ev": -0.45, "notes_on_hse06": ["Here it lies below the valence edge, so charge +2 is at best metastable."]}, {"charges": "+1/0", "above_valence_edge_in_hse06_ev": 0.86, "below_conduction_edge_in_hse06_ev": 4.83, "above_valence_edge_in_r2scan_ev": 0.59}, {"charges": "0/−1", "above_valence_edge_in_hse06_ev": 2.26, "below_conduction_edge_in_hse06_ev": 3.42, "above_valence_edge_in_r2scan_ev": 1.82}, {"charges": "−1/−2", "above_valence_edge_in_hse06_ev": 5.28, "below_conduction_edge_in_hse06_ev": 0.4, "above_valence_edge_in_r2scan_ev": 4.62}], "vertical_levels": [{"from_charge": "+2", "to_charge": "+1", "above_valence_edge_in_hse06_ev": 0.83, "below_conduction_edge_in_hse06_ev": 4.86}, {"from_charge": "+1", "to_charge": "0", "above_valence_edge_in_hse06_ev": 2.17, "below_conduction_edge_in_hse06_ev": 3.51}, {"from_charge": "0", "to_charge": "+1", "above_valence_edge_in_hse06_ev": -0.54, "below_conduction_edge_in_hse06_ev": 6.22, "notes_on_hse06": ["Here it lies within the valence band."]}, {"from_charge": "0", "to_charge": "−1", "above_valence_edge_in_hse06_ev": 3.75, "below_conduction_edge_in_hse06_ev": 1.93}, {"from_charge": "−1", "to_charge": "0", "above_valence_edge_in_hse06_ev": 0.97, "below_conduction_edge_in_hse06_ev": 4.71}, {"from_charge": "−1", "to_charge": "−2", "above_valence_edge_in_hse06_ev": 6.61, "below_conduction_edge_in_hse06_ev": -0.93, "notes_on_hse06": ["Here it lies within the conduction band."]}, {"from_charge": "−2", "to_charge": "−1", "above_valence_edge_in_hse06_ev": 3.79, "below_conduction_edge_in_hse06_ev": 1.89}], "u_by_charge_in_hse06_ev": {"+1": 1.14, "0": 1.41, "−1": 3.02}, "gained_by_the_glass_itself_in_hse06_ev": 0.03, "gained_by_the_glass_itself_in_r2scan_ev": 0.04, "states_in_hse06": [{"charge": "+2", "unpaired_electrons": 0, "formation_energy_in_r2scan_ev": 2.71, "correction_included_in_hse06_ev": 1.14, "bonds_of_the_added_Cr": "O at 1.65, O at 1.70, O at 1.72, O at 1.74, O at 1.86 Å", "other_minima": [{"uncorrected_energy_over_this_in_hse06_ev": -0.26, "unpaired_electrons": 2, "carriers": "some trapped elsewhere in the film"}], "unpaired_electrons_tried_in_either_method": [0, 2], "starts": {"HSE06": 2, "r²SCAN": 12}, "largest_force_ev_per_angstrom": 0.011, "relaxed_positions_of_atoms_that_moved_over_0.15_angstrom": {"Al1": [5.97, 6.67, 10.64], "Al2": [7.94, 6.72, 1.85], "Al4": [4.64, 6.06, 7.51], "Al12": [-0.1, 7.82, 0.77], "Al26": [4.38, 1.58, 2.24], "Al27": [9.47, 8.53, 3.27], "O29": [4.9, 4.0, 7.86], "O32": [9.67, 10.19, 3.61], "O43": [1.36, 9.5, 3.3], "O51": [5.07, 3.34, 2.64], "O55": [6.28, 5.66, 6.77], "O58": [5.0, 5.72, 9.54], "O70": [1.91, 7.33, 9.84], "O82": [7.73, 8.27, 2.97], "O89": [6.08, 6.6, 1.58], "O94": [0.89, 9.39, 0.89], "O96": [3.14, 10.73, 1.93], "Si105": [4.39, 4.18, 9.38]}}, {"charge": "+1", "unpaired_electrons": 1, "carriers": "on or beside the defect", "lowest_of_the_charges_tried_at_fermi_levels": "below 0.86 eV", "formation_energy_in_r2scan_ev": 2.26, "correction_included_in_hse06_ev": 0.32, "bonds_of_the_added_Cr": "O at 1.70, O at 1.76, O at 1.77, O at 1.81, O at 1.84 Å", "atoms_with_most_spin": [{"atom": "Cr112", "spin": 1.08}], "other_minima": [{"uncorrected_energy_over_this_in_hse06_ev": 0.24, "unpaired_electrons": 3}], "unpaired_electrons_tried_in_either_method": [1, 3], "starts": {"HSE06": 2, "r²SCAN": 14}, "largest_force_ev_per_angstrom": 0.033, "relaxed_positions_of_atoms_that_moved_over_0.15_angstrom": {"Al1": [5.97, 6.68, 10.66], "Al4": [4.64, 6.05, 7.51], "Al26": [4.32, 1.49, 2.24], "Al27": [9.5, 8.53, 3.28], "O29": [4.91, 4.01, 7.86], "O43": [1.36, 9.35, 3.26], "O51": [5.07, 3.33, 2.63], "O55": [6.29, 5.66, 6.77], "O58": [5.01, 5.72, 9.55], "O82": [7.74, 8.28, 2.98], "O89": [6.08, 6.61, 1.6], "O94": [0.8, 9.42, 0.84], "O96": [3.16, 10.79, 1.98], "Si105": [4.4, 4.18, 9.38]}}, {"charge": "0", "unpaired_electrons": 2, "carriers": "on or beside the defect", "lowest_of_the_charges_tried_at_fermi_levels": "above 0.86 eV and below 2.26 eV", "formation_energy_in_r2scan_ev": 2.85, "bonds_of_the_added_Cr": "O at 1.73, O at 1.84, O at 1.88, O at 1.88, O at 1.88 Å", "atoms_with_most_spin": [{"atom": "Cr112", "spin": 1.94}], "unpaired_electrons_tried_in_either_method": [0, 2], "starts": {"HSE06": 1, "r²SCAN": 10}, "largest_force_ev_per_angstrom": 0.017, "relaxed_positions_of_atoms_that_moved_over_0.15_angstrom": {"Al4": [4.63, 6.05, 7.5], "O29": [4.92, 4.03, 7.86], "O43": [0.77, 9.19, 3.18], "O55": [6.28, 5.67, 6.77], "O58": [5.03, 5.72, 9.57], "O76": [1.66, 0.97, 0.55], "O89": [6.12, 6.63, 1.63], "Si105": [4.43, 4.18, 9.38]}}, {"charge": "−1", "unpaired_electrons": 3, "carriers": "on or beside the defect", "lowest_of_the_charges_tried_at_fermi_levels": "above 2.26 eV and below 5.28 eV", "formation_energy_in_r2scan_ev": 4.66, "correction_included_in_hse06_ev": 0.17, "bonds_of_the_added_Cr": "O at 1.84, O at 1.90, O at 1.92, O at 1.93, O at 2.05 Å", "atoms_with_most_spin": [{"atom": "Cr112", "spin": 2.77}], "unpaired_electrons_tried_in_either_method": [1, 3], "starts": {"HSE06": 1, "r²SCAN": 14}, "largest_force_ev_per_angstrom": 0.012, "relaxed_positions_of_atoms_that_moved_over_0.15_angstrom": {"Al4": [4.62, 6.05, 7.5], "O29": [4.92, 4.03, 7.85], "O40": [7.59, 7.8, 7.5], "O43": [0.72, 9.13, 3.13], "O55": [6.27, 5.67, 6.76], "O58": [5.02, 5.71, 9.56], "O72": [1.09, 0.99, 2.99], "O76": [1.65, 1.02, 0.54], "O89": [6.13, 6.63, 1.62], "O94": [0.94, 9.28, 0.5], "Si105": [4.43, 4.16, 9.38]}}, {"charge": "−2", "unpaired_electrons": 4, "carriers": "on or beside the defect", "lowest_of_the_charges_tried_at_fermi_levels": "above 5.28 eV", "formation_energy_in_r2scan_ev": 9.28, "correction_included_in_hse06_ev": 0.91, "bonds_of_the_added_Cr": "O at 1.95, O at 1.95, O at 1.97, O at 2.12, O at 2.22 Å", "atoms_with_most_spin": [{"atom": "Cr112", "spin": 3.64}], "unpaired_electrons_tried_in_either_method": [0, 2, 4], "starts": {"HSE06": 1, "r²SCAN": 15}, "largest_force_ev_per_angstrom": 0.024, "relaxed_positions_of_atoms_that_moved_over_0.15_angstrom": {"Al4": [4.61, 6.05, 7.49], "O29": [4.92, 4.03, 7.83], "O40": [7.59, 7.8, 7.49], "O43": [0.67, 9.06, 3.11], "O49": [10.13, 1.97, 4.03], "O51": [5.28, 3.81, 2.73], "O55": [6.26, 5.68, 6.75], "O58": [5.0, 5.71, 9.54], "O70": [2.05, 7.06, 9.74], "O72": [1.05, 1.04, 3.02], "O76": [1.66, 1.08, 0.52], "O89": [6.13, 6.6, 1.61], "O93": [5.46, 9.04, 2.24], "O94": [1.01, 9.2, 0.36], "O96": [3.19, 10.62, 2.13], "Si105": [4.43, 4.16, 9.36], "Cr112": [0.99, 10.49, 1.82]}}], "notes_on_the_results": {"warnings": ["HSE06 often shares a hole between two O in silica, as at five of our six sites of Al there, where spin resonance finds it on one."]}}